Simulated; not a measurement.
{"formula": "Fr2LiTlCl6", "space_group": "Fm-3m", "property": "refractive index and optical absorption", "method": {"name": "r²SCAN+rVV10 by independent particles, moved to HSE06's gap, without excitons, local fields, phonons or spin–orbit coupling", "program": "dft", "known_error": "In our tests on 54 crystals with direct gaps over 1.2 eV, it missed the refractive index measured below the gap by 3% on average, while Abbe numbers were about a quarter too high, and absorption near the edge was often only half the measured."}, "notes": ["If p, d or f levels of Tl form a band edge, spin–orbit coupling mixes them, which can brighten a weak or forbidden transition, though not one that parity forbids.", "The onsets share the error of HSE06's gap. In our tests on 150 semiconductors to which it gave 1 to 4 eV, HSE06 missed the measured gap by 0.3 eV on average, and was up to about 1 eV too narrow in ionic ones.", "The remaining notes are on the crystal's structure and ground state.", "Nearly all the compounds of Fr from which the hull is built are copies of like elements' compounds, so a missing competing phase is likelier than usual.", "The gap of a halide in r²SCAN+rVV10 is typically 25 to 35% too narrow, by our tests."], "structure": {"cell": {"a": 10.416}, "sites": [["Fr", "8c", 0.25, 0.25, 0.25], ["Li", "4a", 0, 0, 0], ["Tl", "4b", 0.5, 0.5, 0.5], ["Cl", "24e", 0.2499, 0, 0]], "relaxed_in": "r²SCAN+rVV10", "starting_structure": "a guess, made by putting other elements into another crystal's structure, with its cell estimated from like compounds, by learned potentials and a fit to DFT's volumes"}, "values": {"refractive_index_at_long_wavelengths": 1.85, "electronic_permittivity": 3.44, "refractive_index_at_589_nm": 1.91, "abbe_number": 16, "onset_of_direct_absorption_at_1_per_μm_eV": 3.05, "onset_above_band_gap_eV": 0.19, "onset_of_direct_absorption_at_10_per_μm_eV": 3.77, "direct_absorption_at_589_nm_per_μm": 0, "efficiency_of_an_ideal_solar_cell_0.5_μm_thick_by_direct_absorption_percent": 3.8}, "ground_state": {"method": "r²SCAN+rVV10", "program": "dft", "energy_above_hull_meV_per_atom": 0, "magnetic_order": "none"}, "notes_on_the_results": {"notes": ["Every transition is moved up by 0.83 eV, which makes the least direct gap 2.86 eV, as in HSE06. That is also its band gap.", "The transition across r²SCAN+rVV10's least direct gap, at Γ, is forbidden or nearly so: its Kane energy 2|p|²/m is under 0.01 eV. The first transition at that point whose mean Kane energy is 1 eV or more lies 0.19 eV higher.", "Up to 10 eV, the mean ε₂, smoothed by 0.1 eV, has peaks of 1.2 at 3.9 eV, 3.0 at 5.6 eV and 3.9 at 9.4 eV.", "Sunlight (AM1.5G) offers 2.7 mA/cm² above the band gap of 2.86 eV, of which a film 500 nm thick on a mirror, with no reflection at its front, absorbs 1.6. With only the radiative loss of a perfect absorber with that gap, a film's efficiency would be 3.8%."]}, "run_times": {"this_property": ["HSE06 single point with band energies (10 atoms, 3×3×3 k-mesh, bands at 3 k-points): 13 s on 16 vCPUs (Intel Xeon).", "r²SCAN+rVV10 single point with independent-particle optics, 2 runs (10 atoms, 4×4×4 k-mesh): 17 s (1 k-point for the optics, 19 empty bands) and 74 s (51 empty bands, k·p interpolation between the k-points) on 4 vCPUs (Intel Xeon).", "Together these used 9.5 vCPU-minutes."]}}